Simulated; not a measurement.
{"material": "amorphous La₀.₇Ti₀.₃O₁.₄₁N₀.₁₆ on GaN", "family": "amorphous insulators on GaN and silicon carbide", "design": {"channel": "GaN", "host": "La", "guest": "Ti", "share": 0.3, "nitrogen": 0.1}, "what": "one cell of amorphous La₀.₇Ti₀.₃O₁.₄₁N₀.₁₆", "formula": "La26Ti11N6O52", "method": "Quenched from the melt with the learned potential PET-MAD, which also gave the vibrations, and relaxed with its cell in r²SCAN (our DFT code). The gap with vibrations is from one snapshot, so its difference from the gap at rest is noisy. A gap is at Γ. It passes over one filled level for every 20 anions, and up to as many empty ones that are spread over fewer than ten atoms. The optical permittivity is from r²SCAN in VASP.", "check_against_measurements": {"summary": "Barriers for holes were compared with 18 photoemission values from three groups, mostly of simple oxides on GaN. A change of insulator within one group's values was 0.63 eV off, against 1.03 eV for predicting no change, but among the metal oxides alone it was hardly better than predicting no change. Barriers for electrons failed the same check (1.6 eV off, no better than no change), and oxynitrides, the interface's own dipole and the other properties are unchecked.", "properties": {"barrier for holes": {"bar": "missed, with an error in a change of 0.63 eV, where 0.5 was allowed and predicting no change gives 1.03", "least_change_taken_as_resolved": "0.65 eV"}}, "failed": {"barrier for electrons": "an error in a change of 1.63 eV, against a bar of 0.50 and 1.60 for predicting no change"}}, "known_limit": "Against 12 measured cases on GaN and SiC, ten of this method's conduction edges were within about 0.8 eV, as often high as low. MgO's was about 3 eV too low, and that of an oxide of Al and Ti 1.5 eV too high. So a change in the barrier for electrons between insulators was no better than predicting none.", "caveats": ["By our own rule, a cell is partly crystallised if its cations' strongest Bragg peak is over half a perfect crystal's. Glassy ones have 0.15 to 0.4 of it, and some lie between.", "The hybrid's gaps of these glasses can miss those of real films by about 2 eV either way. Silica's is 9.9 eV against a measured 8.9 (Afanas'ev and Stesmans, 2000), and MgO's barriers on GaN are 2.3 eV for holes and 0.1 for electrons, against a measured 1.2 and 2.8 (Supardan and colleagues, 2019)."], "quench_ps": 13.8, "partly_crystallised": false, "density_g_cm3": 5.382, "optical_permittivity_zz": 4.414, "gap_ev": {"r2scan": 3.461, "hse06": 4.304, "dielectric_dependent_pbe0": 4.856, "dielectric_dependent_pbe0_with_vibrations": 4.788}, "cations": {"La": {"anions_around": 6.769, "median_bond_angstrom": 2.478}, "Ti": {"anions_around": 4.545, "median_bond_angstrom": 1.891}}, "largest_force_left_ev_angstrom": 0.05, "structure_from_learned_potential": {"lattice_angstrom": [[11.527, 0.0, 0.0], [0.0, 11.527, 0.0], [0.0, 0.0, 11.527]], "sites_fractional": [["O", 0.5635, 0.7782, 0.5119], ["La", 0.0044, 0.6427, 0.088], ["O", 0.1335, 0.7854, 0.9969], ["N", 0.3513, 0.5407, 0.852], ["La", 0.2191, 0.9844, 0.2944], ["O", 0.9685, 0.3247, 0.2106], ["O", 0.9098, 0.7916, 0.2038], ["O", 0.0686, 0.9459, 0.8144], ["O", 0.3881, 0.6229, 0.3475], ["O", 0.9582, 0.2807, 0.9043], ["O", 0.5911, 0.8035, 0.8515], ["N", 0.1881, 0.4324, 0.3171], ["O", 0.9749, 0.3938, 0.457], ["La", 0.8018, 0.3472, 0.061], ["La", 0.0128, 0.7512, 0.7866], ["La", 0.4241, 0.1736, 0.0902], ["O", 0.1662, 0.6444, 0.4499], ["Ti", 0.2345, 0.6083, 0.3108], ["O", 0.781, 0.2369, 0.4563], ["O", 0.9832, 0.1895, 0.6595], ["La", 0.9159, 0.9318, 0.0637], ["La", 0.9183, 0.1368, 0.3446], ["La", 0.5292, 0.8625, 0.0551], ["Ti", 0.0249, 0.4316, 0.314], ["O", 0.9613, 0.8294, 0.6048], ["Ti", 0.7237, 0.1193, 0.5646], ["O", 0.3129, 0.9364, 0.6767], ["O", 0.854, 0.145, 0.0981], ["N", 0.1699, 0.7462, 0.2384], ["O", 0.9102, 0.406, 0.7231], ["Ti", 0.26, 0.561, 0.7202], ["La", 0.833, 0.5028, 0.5619], ["O", 0.6319, 0.9921, 0.6368], ["La", 0.6131, 0.3057, 0.3731], ["O", 0.7065, 0.9877, 0.0166], ["O", 0.8247, 0.653, 0.7078], ["La", 0.2648, 0.9386, 0.8758], ["Ti", 0.4846, 0.6709, 0.8652], ["O", 0.9916, 0.5611, 0.8927], ["O", 0.644, 0.4246, 0.5631], ["O", 0.4577, 0.0329, 0.9446], ["O", 0.5819, 0.1305, 0.4702], ["La", 0.0684, 0.0071, 0.6175], ["Ti", 0.8834, 0.2523, 0.7554], ["N", 0.1576, 0.4274, 0.7305], ["O", 0.1515, 0.3951, 0.9711], ["La", 0.7529, 0.8167, 0.6071], ["La", 0.5898, 0.3754, 0.7532], ["Ti", 0.3001, 0.3122, 0.3142], ["O", 0.884, 0.7667, 0.9538], ["O", 0.5868, 0.7629, 0.2269], ["Ti", 0.7027, 0.0868, 0.146], ["O", 0.5567, 0.6264, 0.9987], ["La", 0.7579, 0.6616, 0.2595], ["La", 0.4024, 0.0959, 0.5814], ["O", 0.4724, 0.2075, 0.7538], ["La", 0.4901, 0.547, 0.1789], ["O", 0.0914, 0.1332, 0.4362], ["La", 0.0098, 0.7614, 0.4031], ["La", 0.084, 0.2056, 0.0746], ["O", 0.5716, 0.5871, 0.7536], ["O", 0.7159, 0.409, 0.8973], ["La", 0.5306, 0.588, 0.5053], ["O", 0.8074, 0.6815, 0.4578], ["La", 0.749, 0.6198, 0.8936], ["O", 0.7614, 0.0126, 0.2695], ["La", 0.2909, 0.2692, 0.8245], ["La", 0.5732, 0.9285, 0.3671], ["La", 0.614, 0.0394, 0.8252], ["O", 0.2594, 0.1908, 0.2161], ["N", 0.2931, 0.5895, 0.1151], ["O", 0.2019, 0.7078, 0.7165], ["O", 0.3301, 0.262, 0.4592], ["La", 0.1361, 0.3032, 0.5509], ["O", 0.2283, 0.1671, 0.671], ["O", 0.9713, 0.5748, 0.2866], ["Ti", 0.0392, 0.4245, 0.8414], ["O", 0.3563, 0.5671, 0.5976], ["N", 0.7366, 0.1947, 0.7194], ["O", 0.8329, 0.0155, 0.516], ["O", 0.4396, 0.3519, 0.2561], ["La", 0.3069, 0.788, 0.5428], ["O", 0.3282, 0.8992, 0.131], ["O", 0.3738, 0.7731, 0.9401], ["O", 0.1512, 0.8927, 0.4622], ["O", 0.2393, 0.14, 0.9657], ["Ti", 0.2903, 0.4827, 0.9918], ["O", 0.632, 0.5084, 0.3254], ["O", 0.5442, 0.0348, 0.186], ["Ti", 0.2541, 0.7587, 0.0975], ["O", 0.8123, 0.5516, 0.091], ["O", 0.0516, 0.0378, 0.1846], ["O", 0.6498, 0.2446, 0.1599], ["O", 0.3956, 0.3667, 0.0139], ["O", 0.3855, 0.9567, 0.4232]]}, "structure_after_r2scan": {"lattice_angstrom": [[12.111, -0.2, -0.027], [-0.2, 11.268, -0.236], [-0.027, -0.236, 11.435]], "sites_fractional": [["O", 0.6245, 0.7525, 0.4711], ["La", 0.997, 0.6604, 0.0938], ["O", 0.1428, 0.7732, 0.991], ["N", 0.3444, 0.5393, 0.8576], ["La", 0.2049, 0.9858, 0.296], ["O", 0.9793, 0.3211, 0.1984], ["O", 0.9055, 0.7959, 0.2281], ["O", 0.0865, 0.9454, 0.803], ["O", 0.385, 0.6344, 0.3594], ["O", 0.9559, 0.2856, 0.9109], ["O", 0.58, 0.7991, 0.8497], ["N", 0.1928, 0.4337, 0.3078], ["O", 0.981, 0.3837, 0.4463], ["La", 0.8066, 0.3523, 0.063], ["La", 0.0156, 0.7541, 0.7933], ["La", 0.4142, 0.1689, 0.0891], ["O", 0.1723, 0.6416, 0.4494], ["Ti", 0.2422, 0.612, 0.306], ["O", 0.7756, 0.2465, 0.4496], ["O", 0.9882, 0.2001, 0.6741], ["La", 0.8828, 0.939, 0.0909], ["La", 0.9124, 0.1472, 0.3424], ["La", 0.52, 0.8644, 0.06], ["Ti", 0.036, 0.429, 0.3064], ["O", 0.9674, 0.8226, 0.6062], ["Ti", 0.7278, 0.1185, 0.5592], ["O", 0.3853, 0.9388, 0.6947], ["O", 0.8387, 0.1476, 0.108], ["N", 0.172, 0.7511, 0.2389], ["O", 0.9172, 0.4111, 0.7251], ["Ti", 0.2578, 0.5727, 0.7276], ["La", 0.8297, 0.4768, 0.5579], ["O", 0.6513, 0.9743, 0.6083], ["La", 0.6083, 0.3007, 0.366], ["O", 0.6852, 0.9897, 0.017], ["O", 0.8127, 0.6482, 0.7119], ["La", 0.2707, 0.9303, 0.8703], ["Ti", 0.4798, 0.6568, 0.868], ["O", 0.0034, 0.5643, 0.9001], ["O", 0.6347, 0.4208, 0.5588], ["O", 0.4509, 0.0285, 0.9444], ["O", 0.5791, 0.1348, 0.4783], ["La", 0.0525, 0.0141, 0.614], ["Ti", 0.8822, 0.2581, 0.7619], ["N", 0.1562, 0.4357, 0.7278], ["O", 0.1547, 0.3923, 0.9687], ["La", 0.7754, 0.8083, 0.5962], ["La", 0.6003, 0.3606, 0.7515], ["Ti", 0.298, 0.3142, 0.3118], ["O", 0.8869, 0.7771, 0.9572], ["O", 0.5872, 0.7602, 0.2192], ["Ti", 0.687, 0.0944, 0.1452], ["O", 0.5519, 0.6183, 0.998], ["La", 0.7498, 0.6663, 0.2775], ["La", 0.3929, 0.1061, 0.5683], ["O", 0.4618, 0.2118, 0.7455], ["La", 0.4896, 0.5513, 0.1866], ["O", 0.0812, 0.1321, 0.4296], ["La", 0.0202, 0.7476, 0.4092], ["La", 0.0894, 0.1992, 0.0655], ["O", 0.5614, 0.5722, 0.7542], ["O", 0.7278, 0.4105, 0.8936], ["La", 0.5307, 0.5848, 0.5207], ["O", 0.84, 0.6525, 0.4592], ["La", 0.7415, 0.626, 0.8985], ["O", 0.7472, 0.0148, 0.267], ["La", 0.291, 0.2728, 0.8194], ["La", 0.5721, 0.9287, 0.3732], ["La", 0.5695, 0.9982, 0.7934], ["O", 0.2548, 0.1861, 0.2143], ["N", 0.3003, 0.5947, 0.126], ["O", 0.2046, 0.7234, 0.7285], ["O", 0.3152, 0.2682, 0.4596], ["La", 0.1337, 0.3048, 0.5488], ["O", 0.2249, 0.1595, 0.6628], ["O", 0.9838, 0.5691, 0.276], ["Ti", 0.0454, 0.4262, 0.8437], ["O", 0.356, 0.5898, 0.6109], ["N", 0.7409, 0.1973, 0.7097], ["O", 0.8485, 0.029, 0.514], ["O", 0.4358, 0.3491, 0.2618], ["La", 0.3031, 0.7906, 0.5436], ["O", 0.3179, 0.913, 0.1284], ["O", 0.3768, 0.7685, 0.9455], ["O", 0.1583, 0.8983, 0.4758], ["O", 0.2433, 0.14, 0.9587], ["Ti", 0.2885, 0.4834, 0.9999], ["O", 0.6224, 0.5097, 0.3302], ["O", 0.5379, 0.0462, 0.1958], ["Ti", 0.2535, 0.7623, 0.0968], ["O", 0.8071, 0.5637, 0.097], ["O", 0.0433, 0.0373, 0.1772], ["O", 0.6478, 0.2573, 0.1523], ["O", 0.3866, 0.3685, 0.0204], ["O", 0.3864, 0.9467, 0.4229]]}, "run_times": ["r²SCAN and HSE06 on the channel's crystal in our DFT code (4 atoms): 11 s on 16 vCPUs (Intel Xeon).", "melt, quench and vibrations of the glass with PET-MAD, 6 runs (95 atoms): 1,873 to 1,937 s each on 4 vCPUs (AMD EPYC).", "r²SCAN relaxation of the glass in our DFT code, 6 runs (95 atoms): 375 to 842 s each on 16 vCPUs (Intel Xeon).", "levels of the glass in our DFT code, once with HSE06 and twice with dielectric-dependent PBE0, 6 runs (95 atoms): 301 to 638 s each on 16 vCPUs (AMD EPYC, Intel Xeon).", "melt and quench of the insulator on the channel with PET-MAD, 10 runs (277 atoms): 719 to 3,154 s each on 16 vCPUs (AMD EPYC, Intel Xeon).", "r²SCAN relaxation of the stack in our DFT code, 10 runs (367 atoms): 475 to 1,443 s each on 16 vCPUs (AMD EPYC, Intel Xeon)."]}